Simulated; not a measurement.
{"formula": "BaCu3Zn9", "space_group": "C2/m", "property": "electric field gradients and quadrupole couplings", "method": {"name": "r²SCAN", "program": "dft", "known_error": "In our tests on 74 crystals, 83 quadrupole couplings of various elements lay typically 10% from the measured ones, and within 25% four times in five, though small ones can be far off."}, "notes": ["The gradients are for atoms at rest. Vzz is the tensor's principal value of largest size. A coupling is the size of eQVzz/h, for the isotope's tabulated quadrupole moment Q (Stone, IAEA, INDC(NDS)-0833, 2021). A site's number counts its element's sites in the structure's order."], "caution": "Some of these results are doubtful; see the notes after them.", "structure": {"cell": {"a": 4.919, "b": 13.086, "c": 6.752, "beta": 108.32}, "sites": [["Ba", "2a", 0, 0, 0], ["Cu", "2c", 0, 0, 0.5], ["Cu", "4e", 0.25, 0.25, 0], ["Zn", "2d", 0, 0.5, 0.5], ["Zn", "8j", 0.1083, 0.3747, 0.2396], ["Zn", "8j", 0.1502, 0.1793, 0.3528]], "relaxed_in": "r²SCAN", "starting_structure": "a calculated one from the Alexandria database"}, "values": {"sites": {"Ba": {"Vzz_1e21_V_per_m2": 9.18, "asymmetry": 0.15, "isotope": "137Ba", "quadrupole_coupling_size_MHz": 52.4, "highest_NQR_line_MHz": 26.3}, "Cu1": {"Vzz_1e21_V_per_m2": -0.74, "asymmetry": 0.18, "Vzz_axis": "towards a neighbouring Zn", "isotope": "63Cu", "quadrupole_coupling_size_MHz": 3.93, "highest_NQR_line_MHz": 1.98}, "Cu2": {"Vzz_1e21_V_per_m2": -2.39, "asymmetry": 0.23, "Vzz_axis": "towards a neighbouring Cu", "isotope": "63Cu", "quadrupole_coupling_size_MHz": 12.7, "highest_NQR_line_MHz": 6.42}, "Zn1": {"Vzz_1e21_V_per_m2": -2.56, "asymmetry": 0.9, "isotope": "67Zn", "quadrupole_coupling_size_MHz": 7.55, "highest_NQR_line_MHz": 2.03}, "Zn2": {"Vzz_1e21_V_per_m2": 3.66, "asymmetry": 0.7, "isotope": "67Zn", "quadrupole_coupling_size_MHz": 10.8, "highest_NQR_line_MHz": 3.0}, "Zn3": {"Vzz_1e21_V_per_m2": 1.93, "asymmetry": 0.38, "isotope": "67Zn", "quadrupole_coupling_size_MHz": 5.71, "highest_NQR_line_MHz": 1.67}}}, "ground_state": {"method": "r²SCAN", "program": "dft", "energy_above_hull_meV_per_atom": 99, "magnetic_order": "none"}, "notes_on_the_results": {"notes": ["At Cu1, a coarser mesh of k-points changes the gradient by 9%.", "By Löwdin's projections, Cu1's d orbitals hold 9.81 electrons, and dxy + dx²−y² − (dxz + dyz)/2 − dz² is +0.01, with z along the axis of Vzz; Cu2's d orbitals hold 9.80 electrons, and dxy + dx²−y² − (dxz + dyz)/2 − dz² is +0.01, with z along the axis of Vzz. These counts move charge from anions to cations, so they compare only between sites with like neighbours, and to about 0.03 electron. A positive imbalance makes Vzz more positive, but uneven p orbitals, which aren't counted, often outweigh it.", "At Ba, Zn1, Zn2 and Zn3, a coarser mesh of k-points may change the gradient by up to a quarter, or by 0.04 × 10²¹ V/m² where it is small.", "Where the asymmetry is near 1, Vzz's sign and axis say little."]}, "run_times": {"this_property": ["r²SCAN single point with electric field gradients, 2 runs (13 atoms): 35 s (450 k-points) and 78 s (960 k-points) on 16 vCPUs (Intel Xeon).", "r²SCAN single point (13 atoms, 450 k-points): 25 s on 16 vCPUs (AMD EPYC).", "Together these used 37 vCPU-minutes."]}}